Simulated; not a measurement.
{"formula": "Y7CoI12", "space_group": "R-3", "property": "band gap", "method": {"name": "HSE06, without phonons or spin–orbit coupling, but for the values that name the coupling", "program": "dft", "known_error": "In our tests on eight compounds of Cr, Fe, Co or Ni without moments, HSE06's gap was always wider than the measured one, by 0.5 to 2.3 eV, about as much as it lay above plain r²SCAN's."}, "notes": ["If this gap lies between the filled and the empty d levels of Co, HSE06 may overstate it, since in pyrite it sets such levels over 1 eV farther apart than GW does (Zhang and Jiang, 2021, Front. Chem. 9, 747972).", "The change that spin–orbit coupling makes to the gap is from HSE06 made self-consistent with it.", "Coordinates of k are in the reciprocal axes of the conventional cell."], "caution": "The crystal's structure or ground state is in some doubt; see the notes after the results.", "values": {"band_gap_eV": 0.66, "gap_type": "indirect", "valence_top_at": "zone-boundary point k = (0.5, 0.5, 0)", "conduction_bottom_at": "zone-boundary point k = (0.5, 0, 0.5)", "least_direct_gap_eV": 0.69, "least_direct_gap_at": "zone-boundary point k = (0.5, 0, 0.5)", "band_gap_with_spin_orbit_eV": 0.66, "gap_type_with_spin_orbit": "indirect, but nearly direct", "least_direct_gap_with_spin_orbit_eV": 0.68}, "structure": {"cell": {"a": 15.338, "c": 10.704}, "sites": [["Y", "3a", 0, 0, 0], ["Y", "18f", 0.043, 0.1562, 0.3629], ["Co", "3b", 0, 0, 0.5], ["I", "18f", 0.0159, 0.5872, 0.1594], ["I", "18f", 0.0509, 0.1818, 0.8392]], "relaxed_in": "r²SCAN+rVV10", "starting_structure": "a calculated one from the Materials Cloud three-dimensional crystals database, as copied in the data set Massive Atomic Diversity"}, "ground_state": {"method": "r²SCAN+rVV10", "program": "dft", "energy_above_hull_meV_per_atom": 0, "band_gap_eV": 0.32, "band_gap_with_spin_orbit_eV": 0.32, "magnetic_order": "none"}, "notes_on_the_results": {"notes": ["The coupling changes the ground state's gap by at most a third, and on average narrows its direct gaps by under a third of the least one, so the bands are taken not to be inverted by it.", "The remaining notes are on the crystal's structure and ground state.", "The ground state's band edges weren't searched for again with spin–orbit coupling, so its gap with that may be too wide."]}, "run_times": {"this_property": ["HSE06 single point with band energies (20 atoms, 3×3×3 k-mesh, bands at 5 k-points): 56 s on 32 vCPUs (Intel Xeon).", "HSE06 single point with band energies (20 atoms, 2×2×2 k-mesh, bands at 2 k-points): 32 s on 16 vCPUs (AMD EPYC).", "HSE06 single point (20 atoms, 3×3×3 k-mesh): 24 s on 32 vCPUs (AMD EPYC).", "HSE06 single point (20 atoms, 2×2×2 k-mesh): 14 s on 16 vCPUs (AMD EPYC).", "HSE06+SOC single point with band energies (20 atoms, 3×3×3 k-mesh, bands at 3 k-points): 20 min on 32 vCPUs (Intel Xeon).", "Together these used 11 vCPU-hours."]}}